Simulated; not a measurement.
{"title": "Y dissolved in Mo₃Al", "series": ["Guests in Mo₃Al, on the Al site", "Guests in Mo₃Al, on the Mo site", "Y in intermetallic compounds, on a host atom's site"], "method": "Plane-wave PAW DFT in our DFT code, in a neutral periodic cell of the ideal crystal, of fixed size, at 0 K, with no zero-point energy or spin–orbit coupling. The learned potential PET-MAD-S 1.6 proposed starting structures, and gives none of the values. r²SCAN relaxed them with quicker settings: a 2×2×2 k-mesh, a smearing of 0.2 eV, coarser grids, larger cores for a host's late metals, and plane waves that fade out around 390 eV. r²SCAN's energies are single points at those structures, on a 5×5×5 mesh (interpolated from a coarser one) with that cutoff at 450 eV and a search for lower electronic and magnetic states, and are extrapolated from a smearing of 0.1 eV to none. PBEsol, RPBE and optB86b-vdW gave single points on the coarse mesh, with spin only where r²SCAN has moments and with those structures stretched to each one's own lattice, and take r²SCAN's correction for the mesh.", "definitions": "A solution energy is that of putting one guest atom in the crystal, and is positive where that costs energy. The guest comes from hexagonal close-packed Y. A removed host atom goes to a reservoir at either of two limits. Each is where the host meets that pure element (body-centred cubic Mo; face-centred cubic Al) or, if that comes first, where the other element's vacancies cost nothing. Each method has its own limits, which are named as in r²SCAN. These are outer bounds, which ignore antisites, the host's other compounds and any that the guest would form. A relaxation volume is by how much the defect would swell a free crystal, from the cell's pressure. The strain energy is roughly what that swelling would take off the solution energy, and hasn't been taken off. A route's highest saddle includes the making of any vacancy, and so is its activation energy in equilibrium, along its easiest direction. Routes and sites that aren't listed aren't compared, and may be lower.", "known_errors": "These solution energies haven't been checked against measurements. In compounds, activation energies were on average 51% off the measured ones, and 9 of 10 were too high. That misses our mark for the values. In tests, a final mesh 1.6 times as dense moved 9 solution energies by 0.03 eV on average (0.9% of their size, and 0.06 eV at most). Cells of twice the size moved 15 solution energies by 0.05 eV on average (1.4% of their size, and 0.19 eV at most). VASP in our DFT code's place moved 9 solution energies by 0.01 eV on average (0.3% of their size, and 0.03 eV at most).", "host": {"name": "Mo₃Al", "structure": "Cr₃Si type (A15)", "space_group": "Pm-3n (223)", "r²SCAN lattice constants, Å": [4.947, 4.947, 4.947], "r²SCAN bulk modulus, GPa": 235, "supercell": "128 sites, at least 13.99 Å from their images", "formation energy, eV per atom": {"r²SCAN": -0.26, "PBEsol": -0.24, "RPBE": -0.23, "optB86b-vdW": -0.23}, "r²SCAN mean Bader charges, e": {"Mo": -0.39, "Al": 1.18}, "r²SCAN chemical potentials, in eV from the pure elements'": {"Mo-rich": {"Mo": 0.0, "Al": -1.03}, "Al-rich": {"Mo": -0.34, "Al": 0.0}}}, "sites": {"on the Mo site": {"solution energy, eV": {"against pure Mo": {"r²SCAN": 2.15, "PBEsol": 1.98, "RPBE": 2.04, "optB86b-vdW": 1.89}, "Mo-rich": {"r²SCAN": 2.15, "PBEsol": 1.98, "RPBE": 2.04, "optB86b-vdW": 1.89}, "Al-rich": {"r²SCAN": 1.81, "PBEsol": 1.66, "RPBE": 1.73, "optB86b-vdW": 1.59}}, "agreement": "r²SCAN, PBEsol, RPBE and optB86b-vdW put its value against pure Mo from 1.89 to 2.15 eV, a spread of 12% of r²SCAN's value.", "in r²SCAN": {"guest's nearest atoms' distances, Å": {"Mo": [2.55, 2.55, 3.09, 3.09, 3.09, 3.09, 3.09, 3.09, 3.09, 3.09], "Al": [2.83, 2.83, 2.83, 2.83]}, "guest's Bader charge, e": 1.17, "guest's Bader volume, Å³": 13.0, "guest's moment, μB": 0.0, "relaxation volume, Å³": 9.9, "those distances in the perfect crystal, Å": {"Mo": [2.47, 2.47, 3.03, 3.03, 3.03, 3.03, 3.03, 3.03, 3.03, 3.03], "Al": [2.77, 2.77, 2.77, 2.77]}, "guest's distance from the site, Å": 0.0, "largest move of a host atom, Å": 0.08, "strain energy of the fixed cell, eV": 0.04, "atoms around the guest (x y z from it, Å)": "Mo 2.55 0.00 0.00; Mo -2.55 0.00 0.00; Al 1.26 2.53 0.00; Al -1.26 0.00 -2.53; Al 1.26 -2.53 0.00; Al -1.26 0.00 2.53; Mo 1.27 1.25 -2.53; Mo -1.27 2.53 -1.25; Mo -1.27 -2.53 1.25; Mo 1.27 -1.24 2.53; Mo 1.27 -1.25 -2.53; Mo -1.27 2.53 1.25; Mo -1.27 -2.53 -1.25; Mo 1.27 1.25 2.53"}}, "on the Al site": {"solution energy, eV": {"against pure Al": {"r²SCAN": 3.94, "PBEsol": 3.65, "RPBE": 3.67, "optB86b-vdW": 3.5}, "Mo-rich": {"r²SCAN": 2.92, "PBEsol": 2.69, "RPBE": 2.75, "optB86b-vdW": 2.59}, "Al-rich": {"r²SCAN": 3.94, "PBEsol": 3.65, "RPBE": 3.67, "optB86b-vdW": 3.5}}, "agreement": "r²SCAN, PBEsol, RPBE and optB86b-vdW put its value against pure Al from 3.50 to 3.94 eV, a spread of 11% of r²SCAN's value.", "in r²SCAN": {"guest's nearest atoms' distances, Å": {"Mo": [2.85, 2.85, 2.85, 2.85, 2.85, 2.85, 2.86, 2.86, 2.86, 2.86, 2.86, 2.86]}, "guest's Bader charge, e": 1.21, "guest's Bader volume, Å³": 12.7, "guest's moment, μB": 0.0, "relaxation volume, Å³": 11.4, "those distances in the perfect crystal, Å": {"Mo": [2.77, 2.77, 2.77, 2.77, 2.77, 2.77, 2.77, 2.77, 2.77, 2.77, 2.77, 2.77]}, "guest's distance from the site, Å": 0.0, "largest move of a host atom, Å": 0.1, "strain energy of the fixed cell, eV": 0.05, "atoms around the guest (x y z from it, Å)": "Mo 1.25 0.00 -2.57; Mo -2.57 1.25 0.00; Mo 0.00 -2.57 1.25; Mo 0.00 2.57 -1.25; Mo -1.25 0.00 2.57; Mo 2.57 -1.25 0.00; Mo -2.57 -1.25 0.00; Mo 2.57 1.25 0.00; Mo 0.00 -2.57 -1.25; Mo 0.00 2.57 1.25; Mo -1.25 0.00 -2.57; Mo 1.25 0.00 2.57"}}}, "compared": {"Mo-rich": {"lowest of these sites": {"r²SCAN": "Mo site", "PBEsol": "Mo site", "RPBE": "Mo site", "optB86b-vdW": "Mo site"}, "each route's highest saddle over the guest on its lowest site, eV": {"by Mo vacancies": {"r²SCAN": 6.31, "PBEsol": 6.29, "RPBE": 5.78, "optB86b-vdW": 6.02}}}, "Al-rich": {"lowest of these sites": {"r²SCAN": "Mo site", "PBEsol": "Mo site", "RPBE": "Mo site", "optB86b-vdW": "Mo site"}, "each route's highest saddle over the guest on its lowest site, eV": {"by Mo vacancies": {"r²SCAN": 5.97, "PBEsol": 5.98, "RPBE": 5.47, "optB86b-vdW": 5.72}}}}, "run_times": ["r²SCAN relaxation of the perfect supercell, in our DFT code (128 atoms): 73 s on 16 vCPUs (AMD EPYC).", "r²SCAN single points at the full cutoff, on the fine mesh with a search for lower electronic states, and on the coarse mesh, in our DFT code, 3 runs (128 atoms): 38 to 46 s each on one H100.", "single points in PBEsol, RPBE, optB86b-vdW, in our DFT code, 3 runs (128 atoms): 11 to 16 s each on one H100.", "relaxations of a reference crystal or molecule in each functional, in our DFT code, 8 runs (1 to 8 atoms): 5 to 21 s each on 8 vCPUs (AMD EPYC).", "a search for single sites' forms with the learned potential PET-MAD-S 1.6, which only proposes structures, 2 runs (128 atoms): 75 to 78 s each on 4 vCPUs (AMD EPYC).", "r²SCAN relaxations of one site, in our DFT code, 2 runs (128 atoms): 177 to 188 s each on 8 vCPUs (AMD EPYC 9755)."]}